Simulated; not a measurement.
{"formula": "LiHF", "space_group": "Fmmm", "property": "refractive index and optical absorption", "method": {"name": "r²SCAN+rVV10 by independent particles, moved to HSE06's gap, without excitons, local fields, phonons or spin–orbit coupling", "program": "dft", "known_error": "In our tests on 54 crystals with direct gaps over 1.2 eV, it missed the refractive index measured below the gap by 3% on average, while Abbe numbers were about a quarter too high, and absorption near the edge was often only half the measured."}, "notes": ["Local fields would lower the index and the absorption most for light polarised perpendicular to its layers. In our tests on four layered semiconductors, that index less the one within the layers was 0.2 to 0.6 too high, so a large birefringence may be half the real one, and a small one many times too small or of the wrong sign.", "The onsets rest on HSE06's gap, which is too narrow in such halides, and leave out excitons, which lower a real edge and so take back part of that error. In our tests on five, that gap lay from 1.5 eV under the measured edge of absorption to 0.3 above it.", "Coordinates of k are in the reciprocal axes of the conventional cell.", "The remaining notes are on the crystal's structure and ground state.", "The gap in r²SCAN+rVV10 is typically 20 to 30% too narrow, by our tests."], "structure": {"cell": {"a": 3.862, "b": 3.882, "c": 13.316}, "sites": [["Li", "8i", 0, 0, 0.1776], ["H", "8g", 0.0965, 0, 0], ["F", "8i", 0, 0, 0.3274]], "relaxed_in": "r²SCAN+rVV10", "starting_structure": "a calculated one from the Alexandria database"}, "values": {"refractive_index_at_long_wavelengths": 1.36, "electronic_permittivity": 1.84, "refractive_index_at_589_nm": 1.36, "refractive_index_at_589_nm_by_polarisation": {"along a": 1.39, "along b": 1.34, "along c": 1.36}, "birefringence_at_long_wavelengths": 0.043, "birefringence_at_589_nm": 0.045, "abbe_number": 100, "onset_of_direct_absorption_at_1_per_μm_eV": 9.43, "onset_above_band_gap_eV": 0.04, "onset_of_direct_absorption_at_10_per_μm_eV": 10.05, "direct_absorption_at_589_nm_per_μm": 0, "efficiency_of_an_ideal_solar_cell_0.5_μm_thick_by_direct_absorption_percent": 0.0}, "ground_state": {"method": "r²SCAN+rVV10", "program": "dft", "energy_above_hull_meV_per_atom": 58, "magnetic_order": "none"}, "notes_on_the_results": {"notes": ["Every transition is moved up by 1.48 eV, which makes the least direct gap 9.43 eV, as in HSE06. The band gap in HSE06 is 9.39 eV, and without phonons nothing is absorbed between the two.", "The transition across r²SCAN+rVV10's least direct gap, at a point near k = (0.49, 0.49, 0.13), is weak: its Kane energy 2|p|²/m is 0.43 eV, as a mean over polarisations (0.73 along a, 0.57 along b and 0.00 along c). That is summed over the 2 transitions within about 0.03 eV of the lowest. No transition at that point up to 3.0 eV higher has a mean Kane energy of 1 eV.", "Some polarisation reaches 1 per μm at 9.43 eV, and at 9.98 eV all of them do, a spread of 0.55 eV. By axis, it is first reached at 9.43 eV along a, 9.43 eV along b and 9.98 eV along c.", "Up to 16 eV, the mean ε₂, smoothed by 0.1 eV, has a peak of 2.7 at 13.1 eV.", "The remaining notes are on the crystal's structure and ground state.", "The crystal's relaxation began in space group C2/m with 6 atoms in the primitive cell, and ended within 0.03 Å of the higher symmetry of space group Fmmm."]}, "run_times": {"this_property": ["HSE06 single point with band energies (6 atoms, 147 k-points, bands at 7 k-points): 6 s on 16 vCPUs (Intel Xeon).", "r²SCAN+rVV10 single point with independent-particle optics (6 atoms, 336 k-points, 84-point k-mesh for the optics, 28 bands, k·p interpolation between the k-points): 25 s on 4 vCPUs (Intel Xeon).", "r²SCAN+rVV10 single point with independent-particle optics (6 atoms, 336 k-points, 1 k-point for the optics, 12 empty bands): 13 s on 4 vCPUs (Intel Xeon).", "Together these used 4.1 vCPU-minutes."]}}